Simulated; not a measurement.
{"material": "amorphous SiO₂/largely crystalline HfO₂ with an oxide layer of 50% Dy and 50% V", "family": "dipole layers between amorphous silica and largely crystalline hafnia", "design": {"dopant": "Dy", "codopant": "V", "share": 50}, "added_cations_1e14_per_cm2": {"Dy": 3.63, "V": 3.63}, "method": "Learned potentials made this structure. NEP89 quenched the two films, and PET-MAD relaxed them, and then, with every mass set to 25 u, melted the middle of the stack at 5000 K, held it at 3200 K for 4.5 ps, cooled it to 1400 K in 9 ps and then to 100 K, and relaxed it. r²SCAN in our DFT code at 500 eV (PAW, Γ point, dipole correction) then relaxed it for up to 12 steps, towards 0.12 eV/Å. Atoms tagged 0 stayed where the potentials put them, and those tagged 2 moved as one body. The undoped stacks' and crystalline oxides' values were calculated beforehand in our DFT code, with the same PAW files. A threshold shift is the vacuum step of a blank, which is the same stack with a layer of HfO₂, less this stack's. The learned potential is poor for open 4f shells, so it melted Y in place of Dy, and only the DFT relaxation tells the two apart. There Dy is trivalent, with its 4f electrons held in the core, so their levels are left out of the gap.", "check_against_measurements": {"summary": "This method missed its check against measured shifts twice. At first, against the stack with no layer, only three of La, Al, Y, Mg and Sc had the right sign, where four were asked. The blank was brought in after that, and Ti, Ta, Sr and three lanthanides were tried, the last with Y standing in for them in the melt. Differences between layers were then 0.32 V off (root mean square), where 0.25 was allowed and predicting no change gives 0.44. Against the blank, ten of the 11 shifts were too negative, and two of the three measured as positive weren't reproduced. The most negative shift was about twice the largest reported for it, and for the four new elements with negative measured shifts, differences were no better than predicting none. So the check supports a large change's direction, and not its size. Most measured doses are unknown, and two values are inferred from abstracts. The other elements, and the gap, thickness and energy, are unchecked.", "properties": {"threshold shift": {"bar": "missed, with differences between layers 0.32 V off, where 0.25 was allowed and predicting no change gives 0.44, and two of three measured positive shifts not reproduced", "least_change_taken_as_resolved": "0.75 V"}}}, "limits": "There is no silicon channel, gate metal or fixed charge, and the layer was put at the interface by hand. The potentials have no explicit long-range electrostatics. PET-MAD's energies favour large dipoles more than r²SCAN's do, so it probably exaggerates differences between layers. The slab's free faces can set its gap. The melt's height is fixed by an assumed volume for each oxide, which the added thickness mostly repeats.", "caution": "Some of these results are doubtful; see the notes after them.", "zero_of_the_shifts": "The blank only adds HfO₂ to HfO₂, which should shift nothing, yet its vacuum step lies 0.26 ± 0.05 V from that of the stack with no layer, for an unknown cause. So the zero of these shifts is unsure by about that much, and those from the blank were mostly more negative than the measured ones.", "cells": 126, "threshold_shift_V": {"mean": -0.297, "standard_error": 0.083}, "added_thickness_angstrom": {"mean": 3.081, "standard_error": 0.024}, "slab_gap_r2SCAN_plus_HSE06_opening_eV": {"mean": 3.218, "standard_error": 0.088}, "energy_per_cation_from_crystalline_oxide_eV": {"mean": -0.229, "standard_error": 0.032}, "single_cells_shifts_V": [1.12, -3.47, -2.02, -0.78, -2.15, 0.35, -0.04, 0.1, -1.03, -1.89, -0.26, -0.47, -0.85, -0.15, -0.33, 0.05, -0.59, -1.01, 0.33, -1.67, -0.86, -0.05, -0.08, 0.13, 0.48, -0.0, -0.45, -0.15, 0.68, -0.45, -0.77, -0.87, 0.43, -0.67, -0.43, -1.42, -2.34, -0.82, -0.66, -1.4, -0.55, -0.3, 0.61, -0.0, -0.01, 1.49, 1.16, 0.39, 0.36, 0.03, -0.09, -0.85, -0.68, 0.73, -0.21, -0.84, 0.71, 0.29, -1.32, -0.42, -0.29, 0.05, -0.86, -0.61, 0.3, -1.16, 0.3, -0.59, -0.47, -0.74, 0.41, 1.6, 0.31, -0.21, -0.48, -0.62, -0.92, -0.69, -0.31, -0.83, -1.21, -1.08, -0.65, -0.62, -0.23, 0.99, -1.17, -0.72, 0.41, -2.25, 0.3, 1.65, -0.34, -0.87, -0.28, 1.99, -0.83, -1.36, -1.2, -2.29, 1.14, 0.06, -0.21, 0.29, -0.98, 0.48, 0.57, -0.82, 0.23, -1.51, -0.76, 0.11, 1.27, -0.14, 0.24, -0.91, 2.32, 0.04, -0.38, 1.14, 1.47, -1.61, -0.36, -0.96, 1.5, -0.1], "report": "Means over 126 cells, each ± its standard error. Learned potentials melted, quenched and relaxed them, and r²SCAN relaxed their middles further.\nLeft out: 2 because the gap was under 0.2 eV.\nThreshold shift from the blank: −0.30 ± 0.08 V. Single cells scatter by 0.93 V, with quartiles of −0.84, −0.32 and +0.29 V.\nThat is a dipole of −0.11 ± 0.03 D for each added cation, counted positive where the hafnia's side is positive.\nFrom the stack with no layer, the shift would be −0.04 ± 0.09 V. The check against measurements didn't settle which zero is better.\nFormal ionic charges on the same atoms, with no electronic screening, would give −0.75 ± 0.35 V from the blank.\nIn 4 of the cells, HSE06 at fixed atoms moves the shift by −0.05 ± 0.03 V. That isn't included.\nMeasured with Dy alone, in other stacks: about −0.25 V from a 1 nm cap, of which an unknown share reached the interface (Van Elshocht et al., Journal of Vacuum Science and Technology B 27, 209, 2009).\nNo measured shift was compared for V.\nDy: effective coordination number 5.4, with Dy–O bonds of 2.26 Å. Of its oxygens, 32% also bind Si and 51% Hf. Its depths have a standard deviation of 2.0 Å.\nV: effective coordination number 3.9, with V–O bonds of 1.72 Å. Of its oxygens, 17% also bind Si and 51% Hf. Its depths have a standard deviation of 1.7 Å.\nAgainst the stack with no layer, Si–O–Si bridges change by −0.3 ± 0.2 a cell, and oxygens on just one Si by +0.7 ± 0.3. Against the blank, whose HfO₂ itself opens about two bridges, they change by +1.7 ± 0.2 and −3.4 ± 0.3.\nThickness added to the stack with no layer: +3.08 ± 0.02 Å. The melt was held 3.05 Å taller, by an assumed 42.0 Å³ for each added cation with its oxygen, so this thickness mostly repeats an input.\nGap of the whole slab: 3.22 ± 0.09 eV, against 5.09 in the blank. It is r²SCAN's mean of 2.04 eV, plus the 1.17 eV that HSE06 adds in 4 of the cells.\nIn r²SCAN the highest filled state lies 95% on O, with 36% in the two unmelted outer layers. In r²SCAN the lowest empty state lies 70% on V, 26% on O, with 1% in the two unmelted outer layers. A state's shares are as our DFT code divides it among the atoms, and another division would give other shares.\nEnergy to take in a cation from Dy₂O₃ (space group 206, relaxed in r²SCAN in VASP) and V₂O₅ (space group 59, relaxed in r²SCAN in VASP): −0.23 ± 0.03 eV. It includes what the fast quench leaves in the glass.\nThe learned potential is poor for open 4f shells, so it melted Y in place of Dy, and only the DFT relaxation tells the two apart. There Dy is trivalent, with its 4f electrons held in the core, so their levels are left out of the gap.\nr²SCAN's root mean square force on the melted atoms was 0.20 eV/Å before it relaxed them. The largest force left in a cell has a median of 0.10 eV/Å, and is at most 2.62.", "notes_on_the_results": {"known_limit": "Where our DFT code holds a lanthanide's 4f shell in the core, it uses pslibrary's PAW files with an added f projector. That projector was set by agreement with VASP, so a repeat in VASP isn't wholly independent. "}, "run_times": ["melt and quench of 2 cells with the learned potential PET-MAD, 64 runs (168 atoms): 2,543 to 5,725 s each on 4 vCPUs (AMD EPYC, Intel Xeon).", "r²SCAN relaxation in our DFT code, 128 runs (168 atoms): 115 to 1,198 s each on 16 vCPUs (AMD EPYC, Intel Xeon).", "HSE06 single point in our DFT code, 4 runs (168 atoms): 693 to 1,513 s each on 16 vCPUs (AMD EPYC, Intel Xeon)."]}